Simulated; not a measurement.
{"formula": "Ni3Sn", "space_group": "P6_3/mmc", "property": "phonon spectrum", "method": {"name": "harmonic phonons by finite displacements in r²SCAN", "program": "The DFT code for the forces and phonopy 4.13 for the interpolation, with our own scripts for the force constants and sums", "known_error": "In our tests on crystals that r²SCAN makes metals without moments, the entropy at 298 K was typically 2% from the measured one and at worst 13% too low (13 crystals), the highest optical frequency at Γ, without any longitudinal shift, typically 4% and at worst 14% (14), and the zone's boundary wasn't tested."}, "notes": ["The force constants are from frozen waves at 4 distinct wavevectors, on a superlattice that is at least 8 Å across.", "The electrons are smeared by 0.15 eV, which weakens any anomaly that comes from the Fermi surface.", "On a superlattice under 10 Å across the displacements may be off by 5% or more, since it has few of the long waves on which they rest.", "The sums over the modes are given whether or not the crystal survives to each temperature, and leave out anharmonicity, thermal expansion and the electrons' part.", "The k-points can move a metal's low modes far: in our tests a denser mesh raised one by half in one metal, and made a large imaginary one real in another.", "An instability that the Fermi surface causes between the calculated wavevectors could be missed, as could a weak one to a uniform strain.", "The Debye temperature is that of a Debye spectrum with the same mean frequency, and can lie far from the usual one, which rests on the sound waves.", "The dispersion's lines are in the reciprocal axes of the conventional cell, and run from Γ up to the wave that doubles the primitive cell. A point with * is interpolated, which is least sure for the lowest branches, and can make a real mode imaginary. On a superlattice under 10 Å across, a low mode with * can be off by half or more, as one was in our test of HfVGe.", "The values leave out spin–orbit coupling."], "values": {"has_imaginary_modes": false, "highest_frequency_cm-1": 272, "optical_frequencies_at_gamma_cm-1": [102, 102, 125, 132, 132, 139, 158, 158, 160, 160, 192, 204, 219, 226, 226, 231, 231, 238, 262, 262, 270], "frequencies_at_zone_boundary_cm-1": {"M": [82, 82, 89, 94, 137, 139, 142, 152, 160, 160, 161, 167, 173, 196, 203, 204, 211, 212, 226, 231, 232, 236, 251, 251], "A": [90, 90, 90, 90, 130, 130, 137, 137, 137, 137, 171, 171, 171, 171, 175, 175, 201, 201, 247, 247, 268, 268, 268, 268], "L": [107, 107, 112, 112, 133, 133, 142, 142, 161, 161, 163, 163, 184, 184, 187, 187, 214, 214, 227, 227, 244, 244, 254, 254]}, "dispersion_cm-1": {"(ζ, 0, 0)": {"ζ = 0": [0, 0, 0, 102, 102, 125, 132, 132, 139, 158, 158, 160, 160, 192, 204, 219, 226, 226, 231, 231, 238, 262, 262, 270], "ζ = 1/8*": [23, 26, 49, 103, 108, 124, 133, 135, 140, 152, 158, 162, 163, 196, 205, 218, 226, 228, 228, 229, 236, 258, 260, 269], "ζ = 1/4*": [46, 50, 94, 102, 119, 122, 135, 143, 144, 145, 159, 164, 169, 201, 205, 213, 220, 226, 227, 230, 233, 248, 253, 265], "ζ = 3/8*": [67, 70, 97, 107, 131, 138, 138, 138, 153, 156, 160, 165, 175, 203, 204, 204, 213, 220, 226, 227, 236, 242, 244, 259], "ζ = 1/2": [82, 82, 89, 94, 137, 139, 142, 152, 160, 160, 161, 167, 173, 196, 203, 204, 211, 212, 226, 231, 232, 236, 251, 251]}, "(ζ, ζ, 0)": {"ζ = 0": [0, 0, 0, 102, 102, 125, 132, 132, 139, 158, 158, 160, 160, 192, 204, 219, 226, 226, 231, 231, 238, 262, 262, 270], "ζ = 1/6*": [52, 59, 103, 110, 118, 118, 137, 139, 144, 151, 163, 167, 168, 200, 205, 211, 219, 224, 228, 229, 233, 243, 251, 264], "ζ = 1/4*": [77, 85, 107, 110, 119, 123, 138, 151, 157, 166, 167, 172, 173, 195, 201, 205, 215, 218, 221, 227, 236, 240, 240, 255], "ζ = 1/3*": [96, 96, 106, 106, 113, 115, 149, 149, 157, 174, 175, 175, 184, 184, 204, 204, 207, 209, 223, 223, 233, 244, 244, 246], "ζ = 1/2": [82, 82, 89, 94, 137, 139, 142, 152, 160, 160, 161, 167, 173, 196, 203, 204, 211, 212, 226, 231, 232, 236, 251, 251]}, "(0, 0, ζ)": {"ζ = 0": [0, 0, 0, 102, 102, 125, 132, 132, 139, 158, 158, 160, 160, 192, 204, 219, 226, 226, 231, 231, 238, 262, 262, 270], "ζ = 1/8*": [25, 25, 55, 105, 105, 123, 130, 130, 142, 155, 155, 160, 160, 186, 202, 218, 218, 223, 236, 236, 241, 266, 266, 266], "ζ = 1/4*": [49, 49, 106, 110, 110, 120, 125, 125, 150, 150, 151, 160, 160, 172, 196, 203, 203, 232, 246, 247, 247, 253, 271, 271], "ζ = 3/8*": [71, 71, 105, 105, 122, 128, 128, 137, 144, 144, 162, 162, 163, 170, 186, 186, 187, 231, 240, 249, 259, 259, 272, 272], "ζ = 1/2": [90, 90, 90, 90, 130, 130, 137, 137, 137, 137, 171, 171, 171, 171, 175, 175, 201, 201, 247, 247, 268, 268, 268, 268]}}, "density_of_states": {"bin_width_cm-1": 20, "percent_of_modes": [0, 0, 1, 2, 4, 10, 11, 12, 15, 7, 10, 12, 13, 3]}, "mean_frequency_cm-1": 175, "mean_frequency_by_element_cm-1": {"Ni": 183, "Sn": 152}, "debye_temperature_of_the_mean_frequency_K": 335, "widest_gap_cm-1": 0, "zero_point_energy_meV_per_atom": 32.5, "vibrational_free_energy_meV_per_atom": {"50 K": 32, "100 K": 29, "200 K": 13, "298 K": -15, "600 K": -142, "1000 K": -370}, "vibrational_entropy_J_per_K_mol_atoms": {"50 K": 2.1, "100 K": 9.2, "200 K": 22.3, "298 K": 31.4, "600 K": 48.2, "1000 K": 60.8}, "isochoric_heat_capacity_J_per_K_mol_atoms": {"50 K": 5.6, "100 K": 15.1, "200 K": 21.7, "298 K": 23.4, "600 K": 24.5, "1000 K": 24.8}, "isochoric_specific_heat_at_298_K_J_per_g_K": 0.318, "mean_on_site_force_constant_N_per_m": {"Ni": 124, "Sn": 182}, "rms_displacement_along_one_axis_at_298_K_Å": {"Ni": 0.076, "Sn": 0.066}, "rms_displacement_along_one_axis_at_0_K_Å": {"Ni": 0.042, "Sn": 0.033}, "rms_displacement_by_axis_at_298_K_Å": {"Ni": {"c": 0.072, "perpendicular to c": 0.077}, "Sn": {"c": 0.069, "perpendicular to c": 0.065}}}, "measured": ["Measured: heat capacity 101 J/(mol K) (290 to 373 K).", "Measured: heat capacity 23.84 cal/(mol K) (300 K).", "Measured: heat capacity 23.821 cal/(mol K) (298 K).", "Measured on Ni3Sn (β'): standard entropy 131.4 J/(mol K) (298 K)."], "structure": {"cell": {"a": 5.245, "c": 4.207}, "sites": [["Ni", "6h", 0.8406, 0.6812, 0.25], ["Sn", "2c", "1/3", "2/3", 0.25]], "relaxed_in": "r²SCAN", "starting_structure": "a measured one from the Crystallography Open Database"}, "ground_state": {"method": "r²SCAN", "program": "dft", "energy_above_hull_meV_per_atom": 8, "magnetic_order": "none"}, "notes_on_the_results": {"notes": ["The zone's boundary is listed only where a wave doubles the cell. The softest mode there has 57% of its kinetic energy on Sn and 43% on Ni, and moves the atoms mostly along c. Sn moves furthest.", "The spectrum has no gap wider than 6 cm⁻¹."]}, "run_times": {"this_property": ["r²SCAN single point (8 atoms, 1,200 k-points): 19 s on 4 vCPUs (AMD EPYC).", "r²SCAN single point, 14 runs: from 32 s (8 atoms, 1,200 k-points) to 2.1 min (16 atoms, 600 k-points) on 16 vCPUs, summing to 16 min.", "phonopy, phonon spectrum and thermal properties from given force constants (8 atoms): 2 s on 4 vCPUs (AMD EPYC).", "phonopy, phonon density of states from given force constants (8 atoms): 2 s on 4 vCPUs (AMD EPYC).", "phonopy, phonon dispersion from given force constants (8 atoms): 2 s on 4 vCPUs (AMD EPYC).", "Together these used 4.2 vCPU-hours."]}}